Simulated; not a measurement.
{"formula": "CaAg2SnF8", "space_group": "P2/m", "property": "orbital make-up of the electronic states", "method": {"name": "r²SCAN, with Löwdin's projections of the states", "program": "our DFT code", "known_error": "In our tests on 61 crystals, our DFT code and VASP agreed within 0.05 eV on a centre and 1 point on a share nine times in ten, but another choice of orbitals often changes a share by 10 to 60% of itself, and typically moves a centre by 0.1 eV, or by 0.3 for an early metal's d and 0.7 for a metal's p."}, "notes": ["Our DFT code projects the states on free atoms' orbitals, made orthogonal by Löwdin's method, and our own script averages over energy, so counts and shares are approximate.", "A shell's centre is the mean energy of the middle 80% of its filled states, over all its element's atoms, and its marks are the means around their 10% and 90% points. Its count includes its share of the bonds, so a formally empty shell has one too.", "What a shell has below the lowest energy that is counted, as in the 2s bands of N, O and F, is left out, so its count can be short.", "Energies are from the valence-band top, and states are counted down to −12 eV, or −17 for Sn 5s. A shell may have gaps between its marks, so its centre is a mean and needn't be a level. Weight in a distant band can pull a mark far out, and the centre too.", "The shares of the highest filled and the lowest empty state are means over any states that are degenerate with them. Those within 0.3 eV can differ, since a flatter band nearby can outweigh that state.", "The empty d shell of Ca is projected on for the shares, and not for the counts.", "The d shell of Ca is wide enough to take in part of the neighbours' states, so its weight in the filled states can be too high.", "These states are calculated without spin–orbit coupling, which would split Sn 5p.", "The remaining notes are on the crystal's structure and ground state.", "r²SCAN puts Cu's and Ag's filled d levels too high, so such a compound's gap is typically 1 to 2 eV too narrow, and can close."], "caution": "Some of these results are doubtful; see the notes after them.", "structure": {"cell": {"a": 4.16, "b": 7.267, "c": 5.762, "beta": 96.02}, "sites": [["Ag", "2i", 0, 0.2436, 0], ["Ca", "1g", 0.5, 0, 0.5], ["Sn", "1h", 0.5, 0.5, 0.5], ["F", "2m", 0.0295, 0, 0.2724], ["F", "2n", 0.0888, 0.5, 0.2952], ["F", "4o", 0.4119, 0.2863, 0.7035]], "relaxed_in": "r²SCAN", "starting_structure": "a calculated one from the Alexandria database"}, "values": {"filled_shells": {"Ag 4d": {"electrons_per_atom": 10.0, "centre_eV": -0.87, "lower_mark_eV": -2.4, "upper_mark_eV": -0.2}, "Sn 5s": {"electrons_per_atom": 0.6, "centre_eV": -8.51, "lower_mark_eV": -8.7, "upper_mark_eV": -7.9}, "Sn 5p": {"electrons_per_atom": 0.7, "centre_eV": -6.26, "lower_mark_eV": -6.6, "upper_mark_eV": -4.6}, "F 2p": {"electrons_per_atom": 5.7, "centre_eV": -4.36, "lower_mark_eV": -6.2, "upper_mark_eV": -2.8}}, "shares_within_0.3_eV_of_the_valence_band_top_percent": {"Ag 4d": 78, "F 2p": 21, "the rest": 1}, "shares_within_0.3_eV_of_the_conduction_band_bottom_percent": {"Sn 5s": 24, "F 2p": 12, "Ag 4d": 1, "the rest": 62}, "shares_of_the_highest_filled_state_percent": {"Ag 4d": 76, "F 2p": 23}, "shares_of_the_lowest_empty_state_percent": {"Sn 5s": 22, "F 2p": 10, "Ag 4d": 1, "the rest": 66}}, "ground_state": {"method": "r²SCAN", "program": "our DFT code", "energy_above_hull_meV_per_atom": 77, "magnetic_order": "none"}, "notes_on_the_results": {"notes": ["The rest of the states lies in shells that aren't named, such as most elements' outer s, or in no orbital, as between the atoms. At the conduction-band bottom it is so large that the named shells are a poor description. Most metals' empty p shells aren't projected on, so their neighbours' counts and shares take in part of that weight.", "The remaining notes are on the crystal's structure and ground state.", "The crystal's relaxation moved far from the starting structure."]}, "run_times": {"this_property": ["Our DFT code, r²SCAN single point with density of states, 2 runs (12 atoms, 120 k-points, 1,120-point k-mesh for the density of states): 20 to 22 s each on 16 vCPUs (AMD EPYC).", "Of these, the runs added for the analysis of the shells (methods run: r²SCAN) used 5.9 vCPU-minutes.", "Of these, the runs added for the analysis of the band edges (methods run: r²SCAN) used 5.3 vCPU-minutes.", "A calculation may also rest on runs that weren't added for it."]}}